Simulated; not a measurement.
{"formula": "CoRuIr6", "space_group": "P4/mmm", "property": "plasma frequency and Fermi velocity", "method": {"name": "r²SCAN", "program": "The DFT code and BoltzTraP2 26.3.1", "known_error": "In our tests on 28 metals, its plasma frequencies missed the measured ones by 13% in the median and were mostly too high, most of all in the magnets Fe and FeSn, at 1.7 and 2.6 times the measured."}, "notes": ["BoltzTraP2 interpolated the bands from 7512 irreducible k-points. The sums over the Fermi surface are at 300 K, without spin–orbit coupling. The plasma frequency is Drude's, unscreened. All electrons are taken to have one mean free path λ, which isn't calculated. Correlations that make electrons heavier are left out.", "These are the figures of the magnetic order that is given, and can change much with that order.", "The remaining notes are on the crystal's structure and ground state.", "r²SCAN puts the magnetic metals Cr, Fe and Co too low in energy beside many of their compounds, so one that has been made can seem unstable, most of all where that element is among its competing phases.", "r²SCAN can give a metal moments that are too large, or that the real one lacks, and can choose the wrong order."], "values": {"plasma_frequency_eV": 5.38, "rms_fermi_velocity_1e5_m_per_s": 4.6, "resistivity_times_mean_free_path_1e-16_ohm_m2": 8.65, "lowest_plasma_frequency_eV": 5.18, "highest_plasma_frequency_eV": 5.47, "resistivity_times_mean_free_path_along_best_axis_1e-16_ohm_m2": 8.33, "resistivity_times_mean_free_path_along_worst_axis_1e-16_ohm_m2": 9.39}, "structure": {"cell": {"a": 3.808, "c": 7.604}, "sites": [["Co", "1a", 0, 0, 0], ["Ru", "1b", 0, 0, 0.5], ["Ir", "1c", 0.5, 0.5, 0], ["Ir", "1d", 0.5, 0.5, 0.5], ["Ir", "4i", 0, 0.5, 0.2495]], "relaxed_in": "r²SCAN", "starting_structure": "a calculated one from the Alexandria database"}, "ground_state": {"method": "r²SCAN", "program": "dft", "energy_above_hull_meV_per_atom": 9, "magnetic_order": "antiferromagnetic"}, "notes_on_the_results": {"notes": ["The plasma frequency is 5.47 eV in the ab plane and 5.18 along c, with a root mean square of 5.38. On their own k-mesh, these sums have 0.72 states per eV and atom at the Fermi level.", "The resistivity times λ is 8.33 × 10⁻¹⁶ Ω m² in the ab plane and 9.39 along c, with a harmonic mean of 8.65."]}, "run_times": {"this_property": ["r²SCAN single point with band energies, 41 runs (16 atoms, 400 k-points, spin-polarised): from 41 s (bands at 72 k-points) to 1.8 min (bands at 320 k-points) on 16 vCPUs (AMD EPYC), summing to 44 min.", "BoltzTraP2, band interpolation and Boltzmann transport, 5 runs (16 atoms): from 6 s (24 bands, 72 irreducible k-points) to 52 s (26 bands, 2,754 irreducible k-points) on 4 vCPUs (AMD EPYC), summing to 93 s.", "BoltzTraP2, band interpolation and Boltzmann transport (16 atoms, 26 bands, 7,512 irreducible k-points): 4.2 min on 32 vCPUs (AMD EPYC).", "Together these used 14 vCPU-hours."]}}